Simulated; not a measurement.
{"film": "amorphous In–Zn oxide (In:Zn = 2:1)", "defect": "an added O₂ molecule", "series": "O₂ molecules in amorphous In–Zn oxide (In:Zn = 2:1), from site to site", "method": "Plane-wave PAW DFT in our DFT code, at the one k-point (¼, ¼, ¼) and at the film's own fixed lattice. r²SCAN found the structures, with the middle of a smooth cutoff at 330 eV in the searches and then at 540 eV. HSE06, DD-PBE0 and HISS are single points at those structures, at 510 eV. DD-PBE0 has 1/ε∞ = 0.246 of exact exchange, by the film's calculated ε∞, and HISS is a double range-separated hybrid. An even number of electrons was relaxed without spin, and then tested for a lower magnetic state in r²SCAN, but not in the hybrids. \"HSE06, relaxed\" is no single point, but has each structure converged again in HSE06. At each charge DFT relaxed starting structures about the site. Where a first round of those gave a form of the wanted sort, with an even number of electrons, a learned potential proposed more. The lowest form of that sort was taken, which needn't be the lowest in the cell. Where hops were searched, it then settled, step by step, into any lower minimum that it reaches with its charge kept, either over less than 0.2 eV or, if that minimum is no hop away, by a way no higher than its lowest hop. The film wasn't annealed about it. The two added O stay bonded: as a molecule at 0, a superoxide at −1 and a peroxide at −2. Unlike other even forms, the molecule was relaxed with spin, as a triplet, and has to keep at least 1.4 of its spin of 2 on its own atoms. Two separate added O may lie lower, and so may the charge −4, as two oxide ions. The first starts lay within about 3.5 Å of the chosen O, and were followed wherever they relaxed to. No dispersion correction was added, which would lower a molecule's energy in the film. Its turning and rattling are treated as harmonic vibrations, which is crude in a wide void. A formation energy has the Fermi level at the same method's conduction edge, counts O from ½O₂ at rest, and has Kumagai and Oba's correction for a charge's images. A level (q/q′) is the Fermi level at which those charges' lowest forms tie. Unless they say otherwise, levels are counted from the same method's conduction edge in the perfect cell, with its atoms at rest, so a positive one is in the band. The valence edge is that cell's highest filled level, and a level under it means that the holes would rather be in the band. Two charges' forms may lie at different places, and what is calculated from both then includes the energy of that move. The edges are from a 2×2×2 mesh through Γ. Electrons that spread over more than a quarter of the atoms are the band's, and give no value. Atoms' charges and spins, lengths and harmonic wavenumbers are r²SCAN's, the last with all but the defect's own atoms held. A free energy adds the ideal gases, those atoms' modes and an O₂'s spin states, less the chosen O's three modes for each O of the film that those atoms include or replace, and no other change in the film's vibrations or edges. To see whether the glass itself had relaxed, each of r²SCAN's forms was undone and relaxed, which can miss a gain. A form one hop away wasn't, and may include one. It's the end of a hop that was recorded, and others may end lower. In, Ga and Zn count as bonded to O, F or N within 2.65, 2.35 and 2.5 Å, and to Cl within 0.35 more. Two anions are bonded within 2.1 Å, or 2.3 with Cl. A metal's count of O leaves out an added O₂. Its bond to O is broken or made if it passes that length by 0.15 Å on both sides. Coordinates are in Å from the middle of the defect's anions, or from the O that has most of a lone hole, as are a form's distances to the chosen site and to other forms. The film's change leaves out any atom that is added or taken out, with its bonds.", "film's_making": "The film is modelled by 8 cubic, periodic and stoichiometric cells of 168 atoms, with no surface and no hydrogen of their own. A learned potential cooled each from a melt, at 30 K/ps from 1,900 to 700 K, at no pressure. Most compositions were cooled more slowly, but those like this one then tend to crystallise. r²SCAN relaxed the cells to zero pressure, though a cube keeps a shear stress of about 1 GPa, and aged them: it put a vacancy (neutral, and +2) or a proton at each O, or a hydride beside each metal atom, relaxed, undid that and relaxed again, and kept any form that was over 0.04 eV lower with no O–O or metal–metal bond. A wider search can still find lower ones. A sputtered or ALD film isn't made so, and its structure may differ.", "known_errors": "At 30 sites of ten such defects in three compositions, r²SCAN's search was repeated with up to twice the starts and other random shakes. Of their 55 forms, 51 kept their energy within 0.05 eV. The other four differed by 0.3 to 0.5 eV (20 to 35% of r²SCAN's mean gap), two each way, so a search can miss a lower form. In cells four times as large, relaxed again in r²SCAN at the lower cutoff and with no new search, 55 formation energies moved by 0.13 eV, and 39 levels by 0.12 (root mean squares; both about 9% of that gap). Those of charged added O, of two holes and of two trapped electrons moved by up to 0.5. At the same structures, 16 r²SCAN levels differed in VASP by 0.04 eV, and 47 formation energies by 0.08 (root mean squares; 3 and 6% of that gap). From each method's conduction edge, 27 two-electron levels of added O, and of N, F or Cl in an O's place, lay on average 0.60 eV higher in r²SCAN than in the RPA with G₀W₀'s edge, and 0.42 higher in HSE06 (20 and 14% of G₀W₀'s gap). DD-PBE0's and HISS's differed from the RPA's by 2 and 4% of it (root mean squares).", "lab_check": "No energy or level of this defect in an amorphous film was compared with a measurement, so those and their trends with composition are unchecked. We found no sound measured energy of a peroxide of In, Ga or Zn. In crystals, the enthalpies of making Li₂O₂, SrO₂ and BaO₂ from their metals' oxides and O₂ were compared with measured ones, at 298 K and with r²SCAN's harmonic modes. HSE06's were too high by 0.29 eV for each added O (a root mean square; 49% of their size), which misses our bar of 0.2 eV, DD-PBE0's by 49%, HISS's by 41% and r²SCAN's by 27%. HSE06's changes between metals were off by 17% of the measured changes, within our bar of 50%. HSE06's gap of amorphous InGaZnO₄ is 21% under measured ones, and DD-PBE0's and HISS's are 8 to 9% over.", "cell": {"atoms": "In48 Zn24 O96", "side_Å": 13.02, "film's_density_g/cm³": 6.48}, "site": "cell 4, site 95, an O that was chosen beside its cell's widest void", "cell's_gap_eV": {"r²SCAN": 0.88, "HSE06": 1.9, "DD-PBE0": 2.55, "HISS": 2.79, "HSE06, relaxed": 1.97}, "calculated_static_permittivity_in_the_correction": 14.2, "charges": [{"charge": "0", "starting_structures": "28, of which 7 shared their charge with a band, or had another spin on the molecule", "it_is": "a triplet O₂ molecule", "bonds": ["O–O at 1.219 Å"], "its_anions": [{"atom": "O", "its_metals_(and_how_many_O_each_has)": "none", "Bader_charge_e": -0.06, "spin": 0.88}, {"atom": "O", "its_metals_(and_how_many_O_each_has)": "In at 2.56 Å (5 O)", "Bader_charge_e": -0.17, "spin": 0.8}], "from_the_chosen_site_Å": 2.56, "film's_change": {"furthest_move": "O by 1.41 Å", "move_over_0.5_Å": "2 O and 2 Zn", "bonds_broken": "1 In–O and 2 Zn–O", "bonds_made": "1 In–O and 1 Zn–O"}, "atoms_within_3.5_Å_xyz": "O 0.45 -0.40 -0.05; O -0.45 0.40 0.05; O 1.33 1.39 -1.69; O 0.06 -2.52 0.93; O -1.75 -0.95 -1.82; O -1.08 0.23 2.55; In -2.04 1.17 -1.80; In 0.89 2.93 -0.34; In 2.63 -0.23 -1.65; In 0.68 1.50 2.67; O 2.21 1.91 1.15; O -0.53 2.77 1.43; In -0.63 -2.96 -1.02; O 2.95 -1.32 0.18; In -2.32 1.69 1.63; In -0.53 -1.76 2.85; O 1.71 -0.32 2.96; O -0.92 2.95 -1.65", "its_own_atoms'_wavenumbers_cm⁻¹": [1450, 286, 258, 166, 154, 89], "formation_energy_eV": {"r²SCAN": 0.9, "HSE06": 1.45, "DD-PBE0": 1.43, "HISS": 1.34, "HSE06, relaxed": 1.44}, "to_add_for_a_free_energy_eV": {"against": "0.2 bar of O₂", "100 °C": 0.65}}, {"charge": "−1", "starting_structures": "14", "it_is": "a superoxide ion", "bonds": ["O–O at 1.323 Å"], "its_anions": [{"atom": "O", "its_metals_(and_how_many_O_each_has)": "In at 2.39 Å (5 O), In at 2.48 Å (6 O)", "Bader_charge_e": -0.38, "spin": 0.47}, {"atom": "O", "its_metals_(and_how_many_O_each_has)": "In at 2.36 Å (5 O), In at 2.61 Å (6 O)", "Bader_charge_e": -0.45, "spin": 0.4}], "from_the_chosen_site_Å": 2.92, "film's_change": {"furthest_move": "O by 1.40 Å", "move_over_0.5_Å": "2 O and 2 Zn", "bonds_broken": "1 In–O and 2 Zn–O", "bonds_made": "1 In–O and 1 Zn–O"}, "atoms_within_3.5_Å_xyz": "O 0.35 -0.53 -0.19; O -0.35 0.53 0.19; O 1.47 1.58 -1.39; O -1.91 -1.00 -1.55; In -2.04 1.11 -1.34; In 2.49 -0.22 -1.19; In -0.66 -2.76 -0.58; O 0.06 -2.57 1.39; In 0.78 2.88 0.05; O -1.11 0.21 2.89; O 2.19 1.91 1.53; O 2.95 -1.31 0.62; O 1.47 -1.04 -2.83; O -1.00 2.94 -1.28; O -0.59 2.78 1.82; In 0.63 1.48 3.00; In -2.35 1.66 1.97", "its_own_atoms'_wavenumbers_cm⁻¹": [1157, 406, 277, 257, 243, 161], "highest_filled_Kohn–Sham_level,_where_it's_over_the_valence_edge_and_lies_at_the_defect,_from_the_conduction_edge_eV": {"r²SCAN": -0.16, "HSE06": -1.29, "DD-PBE0": -1.96, "HISS": -2.36, "HSE06, relaxed": -1.22}, "formation_energy_eV": {"r²SCAN": 0.99, "HSE06": 1.28, "DD-PBE0": 0.97, "HISS": 0.64, "HSE06, relaxed": 1.23}, "of_which_the_images'_correction_in_r²SCAN_eV": 0.07, "to_add_for_a_free_energy_eV": {"against": "0.2 bar of O₂", "100 °C": 0.71}}, {"charge": "−2", "starting_structures": "40", "it_is": "a peroxide ion", "bonds": ["O–O at 1.458 Å"], "its_anions": [{"atom": "O", "its_metals_(and_how_many_O_each_has)": "Zn at 1.99 Å (4 O), In at 2.18 Å (5 O), Zn at 2.26 Å (4 O)", "Bader_charge_e": -0.74}, {"atom": "O", "its_metals_(and_how_many_O_each_has)": "In at 2.18 Å (5 O), In at 2.22 Å (5 O)", "Bader_charge_e": -0.69}], "from_the_chosen_site_Å": 4.62, "film's_change": {"furthest_move": "O by 1.43 Å", "move_over_0.5_Å": "3 O and 1 In", "bonds_broken": "4 In–O and 2 Zn–O", "bonds_made": "4 In–O"}, "atoms_within_3.5_Å_xyz": "O -0.48 0.34 0.44; O 0.48 -0.34 -0.44; In 0.79 1.43 -1.67; Zn -2.04 1.15 -0.47; In -0.28 -2.42 -0.59; In 0.41 1.87 1.72; O -0.43 -2.12 1.49; Zn -1.62 -0.65 2.12; O 2.04 0.09 1.88; O -1.20 0.98 -2.32; O 1.86 2.14 0.04; Zn 1.58 -1.77 1.71; O -2.22 -1.73 -1.11; In 3.11 0.33 0.06; O -1.56 2.54 1.07; O 2.54 -0.11 -1.89; O 1.82 -2.68 -0.18; O -3.18 0.29 1.04; O -0.76 0.80 3.22", "its_own_atoms'_wavenumbers_cm⁻¹": [937, 483, 462, 386, 294, 284], "highest_filled_Kohn–Sham_level,_where_it's_over_the_valence_edge_and_lies_at_the_defect,_from_the_conduction_edge_eV": {"r²SCAN": -0.33, "HSE06": -1.41, "DD-PBE0": -2.07, "HISS": -2.35, "HSE06, relaxed": -1.39}, "formation_energy_eV": {"r²SCAN": 0.68, "HSE06": 0.82, "DD-PBE0": 0.22, "HISS": -0.23, "HSE06, relaxed": 0.72}, "of_which_the_images'_correction_in_r²SCAN_eV": 0.28, "to_add_for_a_free_energy_eV": {"against": "0.2 bar of O₂", "100 °C": 0.79}}], "between_the_charges'_forms_in_r²SCAN_Å": {"0 and −1": 0.4, "0 and −2": 5.8, "−1 and −2": 5.9}, "levels_from_the_conduction_edge_eV": {"(0/−2)": {"r²SCAN": -0.11, "HSE06": -0.31, "DD-PBE0": -0.61, "HISS": -0.78, "HSE06, relaxed": -0.36}, "(0/−1)": {"r²SCAN": 0.09, "HSE06": -0.17, "DD-PBE0": -0.46, "HISS": -0.7, "HSE06, relaxed": -0.21}, "(−1/−2)": {"r²SCAN": -0.31, "HSE06": -0.46, "DD-PBE0": -0.75, "HISS": -0.87, "HSE06, relaxed": -0.52}}, "correlation_energy_U,_the_second_electron's_level_less_the_first's_eV": {"r²SCAN": -0.4, "HSE06": -0.29, "DD-PBE0": -0.29, "HISS": -0.17, "HSE06, relaxed": -0.31}, "stablest_of_these_charges_at_the_conduction_edge,_before_any_hop": {"r²SCAN": "−2", "HSE06": "−2", "DD-PBE0": "−2", "HISS": "−2", "HSE06, relaxed": "−2"}, "those_methods_agree_on_it": true, "notes": ["At charge −1, in r²SCAN, the highest filled level lies over the conduction edge or within 0.3 eV of it, so in a larger cell the band may take its electrons."], "note_on_the_runs": "A run of rough relaxations has up to four, with the time of all and the steps of the longest.", "run_times": ["rough r²SCAN relaxations of a search, in our DFT code, 7 runs (170 atoms): 1,041 to 1,658 s each on 8 vCPUs (AMD EPYC 9755).", "rough r²SCAN relaxations of a search, in our DFT code, 31 runs (168 to 170 atoms): 55 to 2,122 s each on 4 vCPUs (AMD EPYC, Intel Xeon).", "relaxations with a learned potential, and not DFT, 2 runs (170 atoms): 7 to 8 s each on one shared H100.", "r²SCAN relaxation and single point, in our DFT code (170 atoms): 769 s on 16 vCPUs (AMD EPYC).", "single points in HSE06, DD-PBE0, HISS, with the search for lower states, in our DFT code, 3 runs (170 atoms): 42 to 399 s each on one H100.", "HSE06 relaxation and single point, in our DFT code, 3 runs (170 atoms): 32 to 87 s each on one H100.", "r²SCAN force constants by finite differences, in our DFT code, 4 runs (168 to 170 atoms): 208 to 1,064 s each on 8 vCPUs (AMD EPYC).", "r²SCAN relaxation and single point, in our DFT code, 5 runs (168 to 170 atoms): 150 to 517 s each on 8 vCPUs (AMD EPYC, AMD EPYC 9755, Intel Xeon).", "the molecule O₂ in each method, in our DFT code (2 atoms): 246 s on 8 vCPUs (AMD EPYC).", "single points in HSE06, DD-PBE0, HISS, with the search for lower states, in our DFT code (168 atoms): 42 s on one H200.", "HSE06 relaxation and single point, in our DFT code (168 atoms): 23 s on one H200.", "single points in r²SCAN, HSE06, DD-PBE0, HISS, with the search for lower states, in our DFT code (168 atoms): 123 s on one H200.", "single points in HSE06, with the search for lower states, in our DFT code (168 atoms): 38 s on one H200."]}